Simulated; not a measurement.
{"formula": "YNbPt2Sn2", "space_group": "Pmn2_1", "property": "orbital make-up of the electronic states", "method": {"name": "r²SCAN, with Löwdin's projections of the states", "program": "our DFT code", "known_error": "In our tests on 61 crystals, our DFT code and VASP agreed within 0.05 eV on a centre and 1 point on a share nine times in ten, but another choice of orbitals often changes a share by 10 to 60% of itself, and typically moves a centre by 0.1 eV, or by 0.3 for an early metal's d and 0.7 for a metal's p."}, "notes": ["Our DFT code projects the states on free atoms' orbitals, made orthogonal by Löwdin's method, and our own script averages over energy, so counts and shares are approximate.", "A shell's centre is the mean energy of the middle 80% of its filled states, over all its element's atoms, and its marks are the means around their 10% and 90% points. Its count includes its share of the bonds, so a formally empty shell has one too.", "Energies are from the valence-band top, and states are counted down to −12 eV, or −17 for Y 4d, Nb 4d, Sn 5s and Sn 5p. A shell may have gaps between its marks, so its centre is a mean and needn't be a level. Weight in a distant band can pull a mark far out, and the centre too.", "The shares of the highest filled and the lowest empty state are means over any states that are degenerate with them. Those within 0.3 eV can differ, since a flatter band nearby can outweigh that state.", "The rest of the states lies in shells that aren't named, such as most elements' outer s, or in no orbital, as between the atoms. Most metals' empty p shells aren't projected on, so their neighbours' counts and shares take in part of that weight.", "The d shell of Y is wide enough to take in part of the neighbours' states, so its weight in the filled states can be too high.", "These states are calculated without spin–orbit coupling, which would split Pt 5d and Sn 5p.", "The remaining notes are on the crystal's structure and ground state.", "In an intermetallic compound, boride, carbide or silicide of a transition metal, the gap in r²SCAN can be too wide as well as too narrow."], "structure": {"cell": {"a": 4.521, "b": 9.077, "c": 6.426}, "sites": [["Y", "2a", 0, 0.1232, 0], ["Nb", "2a", 0, 0.6225, 0.0083], ["Pt", "2a", 0, 0.3892, 0.2689], ["Pt", "2a", 0, 0.8545, 0.2358], ["Sn", "2a", 0, 0.1292, 0.4931], ["Sn", "2a", 0, 0.6243, 0.5191]], "relaxed_in": "r²SCAN", "starting_structure": "a calculated one from the Open Quantum Materials Database"}, "values": {"filled_shells": {"Y 4d": {"electrons_per_atom": 2.2, "centre_eV": -2.39, "lower_mark_eV": -6.5, "upper_mark_eV": -0.4}, "Nb 4d": {"electrons_per_atom": 4.1, "centre_eV": -2.47, "lower_mark_eV": -5.5, "upper_mark_eV": -0.6}, "Pt 5d": {"electrons_per_atom": 8.9, "centre_eV": -3.94, "lower_mark_eV": -5.0, "upper_mark_eV": -2.5}, "Sn 5s": {"electrons_per_atom": 1.4, "centre_eV": -7.7, "lower_mark_eV": -9.1, "upper_mark_eV": -2.9}, "Sn 5p": {"electrons_per_atom": 2.9, "centre_eV": -2.75, "lower_mark_eV": -5.3, "upper_mark_eV": -0.6}}, "shares_within_0.3_eV_of_the_valence_band_top_percent": {"Nb 4d": 33, "Y 4d": 31, "Sn 5p": 21, "Pt 5d": 9, "Sn 5s": 1, "the rest": 6}, "shares_within_0.3_eV_of_the_conduction_band_bottom_percent": {"Nb 4d": 70, "Pt 5d": 13, "Sn 5p": 10, "Y 4d": 3, "Sn 5s": 1, "the rest": 2}, "shares_of_the_highest_filled_state_percent": {"Y 4d": 36, "Nb 4d": 28, "Sn 5p": 22, "Pt 5d": 9, "the rest": 5}, "shares_of_the_lowest_empty_state_percent": {"Nb 4d": 75, "Pt 5d": 11, "Sn 5p": 7, "Y 4d": 4, "Sn 5s": 1, "the rest": 1}}, "ground_state": {"method": "r²SCAN", "program": "our DFT code", "energy_above_hull_meV_per_atom": 0, "magnetic_order": "none"}, "run_times": {"this_property": ["Our DFT code, r²SCAN single point with density of states (12 atoms, 140 k-points, 648-point k-mesh for the density of states): 49 s on 16 vCPUs (AMD EPYC)."]}}